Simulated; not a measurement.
{"formula": "Co3(P2O7)2", "space_group": "P2_1/c", "property": "relaxed structure and formation energy", "method": {"name": "r²SCAN+U (U = 2.3 eV on Co)", "program": "dft", "known_error": "On oxides and halides with a U in our tests, it missed measured formation enthalpies by 0.03 eV per atom and volumes by 1% on average. Its competing phases and elements may have used any of our builds. Put on one zero, their energies agreed within 0.13 meV per atom in nine of ten, but about one magnetic run in fifty ended in another state."}, "notes": ["A learned potential took the relaxation's first steps, and DFT finished it. No distortion of lower symmetry was looked for, except any that an order of spins or orbitals brings, so the crystal may be unstable against one.", "The hull is built from a list of measured and predicted phases of these elements, in the same method. Most of those were relaxed by a learned potential and then loosely by DFT, which in a few left the potential's cell as it was.", "The energies of the metals with a U, and of O₂, F₂ and Cl₂, each have a shift that is fitted to measured formation enthalpies.", "A label such as Co1 counts that element's sites, in the structure's order.", "The formation energy is relative to Co's fitted energy, black P (measured enthalpies usually start from red P or else from white P, which lies higher) and O₂'s fitted energy.", "Our list of phases has no other structure of this formula, so none was compared.", "The relaxed crystal is itself among the listed phases, one from the Materials Project.", "In our tests on oxides, the gap in r²SCAN with a U missed measured ones by 0.5 eV on average, and was about as often too wide as too narrow.", "r²SCAN+U can choose the wrong magnetic order, or give one to a crystal that really has none."], "caution": "Some of these results are doubtful; see the notes after them.", "structure": {"cell": {"a": 7.196, "b": 7.783, "c": 9.269, "beta": 109.77}, "sites": [["Co", "2a", 0, 0, 0], ["Co", "4e", 0.1956, 0.1251, 0.5312], ["P", "4e", 0.1137, 0.7121, 0.8019], ["P", "4e", 0.4007, 0.0406, 0.2895], ["O", "4e", 0.0011, 0.2137, 0.8711], ["O", "4e", 0.0345, 0.5796, 0.8884], ["O", "4e", 0.1312, 0.615, 0.3795], ["O", "4e", 0.2664, 0.1069, 0.1318], ["O", "4e", 0.3257, 0.6507, 0.8095], ["O", "4e", 0.3721, 0.152, 0.4137], ["O", "4e", 0.3851, 0.5127, 0.1923]], "relaxed_in": "r²SCAN+U (U = 2.3 eV on Co)", "before_relaxation": {"source": "a calculated one from the Materials Project", "space_group": "P2_1/c", "cell": {"a": 7.311, "b": 7.937, "c": 9.4, "beta": 110.23}, "sites": [["Co", "2a", 0, 0, 0], ["Co", "4e", 0.1943, 0.123, 0.5271], ["P", "4e", 0.1075, 0.7113, 0.802], ["P", "4e", 0.3963, 0.0348, 0.2896], ["O", "4e", 0.0039, 0.2117, 0.8715], ["O", "4e", 0.0295, 0.5808, 0.8889], ["O", "4e", 0.1226, 0.6167, 0.3765], ["O", "4e", 0.268, 0.0964, 0.1295], ["O", "4e", 0.321, 0.6528, 0.8146], ["O", "4e", 0.3654, 0.1509, 0.4085], ["O", "4e", 0.3896, 0.5059, 0.1881]]}}, "values": {"formation_energy_eV_per_atom": -2.032, "energy_above_hull_meV_per_atom": 42, "band_gap_eV": 0.21, "gap_is_direct": true, "least_direct_gap_eV": 0.21, "density_g_per_cm3": 3.57, "volume_Å3_per_atom": 11.63, "magnetic_order": "antiferromagnetic", "kind_of_order_is_decided_in_this_method": false, "net_moment_μB_per_formula_unit": 0.0, "dimensions_of_bonding": 3, "is_polar": false, "nearest_neighbours_Å": {"P–O": 1.51, "Co–O": 1.91}, "neighbours": {"Co1": "6 O (2 at 1.91, 2 at 2.05 and 2 at 2.07 Å) [CoO₆ octahedron, angles 80 to 100°]", "Co2": "6 O at 1.94 to 2.27 Å [CoO₆ octahedron, uneven bonds, angles 75 to 101°]", "P1 and P2": "4 O at 1.51 to 1.62 Å", "O1, O2 and O4": "1 P at 1.53 to 1.54 Å and 2 Co at 2.05 to 2.27 Å", "O3, O6 and O7": "1 P at 1.51 Å and 1 Co at 1.91 to 1.97 Å (P–O–Co 126 to 136°)", "O5": "2 P at 1.58 and 1.62 Å (129° apart)"}, "shortest_distances_of_other_pairs_Å": {"Co–Co": 3.21}, "lowest_mixture_of_other_formulas": [{"formula": "Co2P2O7", "space_group": "P2_1/c", "share_of_atoms": 0.524, "formation_energy_eV_per_atom": -2.133, "structure_is_from": "the Materials Project"}, {"formula": "CoP2O6", "space_group": "C2/c", "share_of_atoms": 0.429, "formation_energy_eV_per_atom": -2.231, "structure_is_from": "the Materials Project"}, {"formula": "O2", "share_of_atoms": 0.048}], "energy_above_that_mixture_meV_per_atom": 42}, "notes_on_the_results": {"notes": ["Through its 6 O, each Co shares edges with 2 Co, and corners with 6 P. Through its 4 O, P1 shares corners with 5 Co and 1 P (P–O–P 129°). Through its 4 O, P2 shares corners with 4 Co and 1 P (P–O–P 129°).", "Occupations of the d shells' natural orbitals, out of 1 for each spin, with U = 2.3 eV on Co: Co1, majority 1.00 × 3, 0.99 × 2 and minority 1.00, 0.34, 0.21, 0.17, 0.13; Co2, majority 1.00 × 3, 0.99 × 2 and minority 1.00, 0.70, 0.17, 0.10, 0.05.", "The electrons with a U may settle in several states, and this is the lowest that a search found in this cell.", "The band gap is direct, at the zone-boundary point k = (0, 0.5, 0). The valence bands are as high at the zone-boundary point k = (0, 0.5, 0.5), to within 0.01 eV. Here k is in the reciprocal axes of the conventional cell."]}, "run_times": {"relaxation_and_ground_state": ["The learned potential PET-OMat, first guess at the structure, which DFT may not use (42 atoms): 18 s on 4 vCPUs (AMD EPYC).", "r²SCAN+U single point, 30 runs: from 9 s (42 atoms, 12 k-points, spin-polarised, light settings) to 88 s (42 atoms, 48 k-points, spin-polarised, light settings) on 16 vCPUs (AMD EPYC), summing to 22 min.", "r²SCAN+U search for the lowest filling of the orbitals, 2 runs (42 atoms, 6 k-points, spin-polarised, light settings): 59 s to 13 min each on 4 vCPUs (AMD EPYC).", "r²SCAN+U relaxation, 4 runs: from 26 s (42 atoms, 96 k-points, 2 steps) to 2.8 min (84 atoms, 48 k-points, spin-polarised, 7 steps) on 16 vCPUs (AMD EPYC), summing to 5.7 min.", "r²SCAN+U single point with band energies, 2 runs (42 atoms, 96 k-points, spin-polarised): 1.8 min (bands at 62 k-points) and 2.2 min (bands at 158 k-points) on 16 vCPUs (AMD EPYC).", "Together these used 9.5 vCPU-hours."]}}